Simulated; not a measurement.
{"formula": "Y2Sc3Ga4", "space_group": "P2_1/c", "property": "electric field gradients and quadrupole couplings", "method": {"name": "r²SCAN", "program": "dft", "known_error": "In our tests on 74 crystals, 83 quadrupole couplings of various elements lay typically 10% from the measured ones, and within 25% four times in five, though small ones can be far off."}, "notes": ["The gradients are for atoms at rest. Vzz is the tensor's principal value of largest size. A coupling is the size of eQVzz/h, for the isotope's tabulated quadrupole moment Q (Stone, IAEA, INDC(NDS)-0833, 2021). A site's number counts its element's sites in the structure's order."], "caution": "Some of these results are doubtful; see the notes after them.", "structure": {"cell": {"a": 7.565, "b": 7.545, "c": 7.257, "beta": 107.8}, "sites": [["Y", "4e", 0.3047, 0.1773, 0.4263], ["Sc", "2a", 0, 0, 0], ["Sc", "4e", 0.2531, 0.6768, 0.252], ["Ga", "4e", 0.0038, 0.1212, 0.6259], ["Ga", "4e", 0.4211, 0.5331, 0.6346]], "relaxed_in": "r²SCAN", "starting_structure": "a calculated one from the Alexandria database"}, "values": {"sites": {"Y": {"Vzz_1e21_V_per_m2": 3.32, "asymmetry": 0.33}, "Sc1": {"Vzz_1e21_V_per_m2": -1.08, "asymmetry": 0.26, "isotope": "45Sc", "quadrupole_coupling_size_MHz": 5.73, "highest_NQR_line_MHz": 1.22}, "Sc2": {"Vzz_1e21_V_per_m2": -1.18, "asymmetry": 0.49, "isotope": "45Sc", "quadrupole_coupling_size_MHz": 6.25, "highest_NQR_line_MHz": 1.31}, "Ga1": {"Vzz_1e21_V_per_m2": 3.22, "asymmetry": 0.87, "Vzz_axis": "at 12° to its shortest bond (to Ga)", "isotope": "69Ga", "quadrupole_coupling_size_MHz": 13.3, "highest_NQR_line_MHz": 7.44}, "Ga2": {"Vzz_1e21_V_per_m2": 2.46, "asymmetry": 0.93, "Vzz_axis": "at 14° to its shortest bond (to Ga)", "isotope": "69Ga", "quadrupole_coupling_size_MHz": 10.2, "highest_NQR_line_MHz": 5.79}}}, "ground_state": {"method": "r²SCAN", "program": "dft", "energy_above_hull_meV_per_atom": 0, "magnetic_order": "none"}, "notes_on_the_results": {"notes": ["By Löwdin's projections, Ga1's p orbital along the axis of Vzz holds 0.83 electrons, and the two across it 0.99 each on average; Ga2's p orbital along the axis of Vzz holds 0.84 electrons, and the two across it 0.96 each on average. These counts move charge from anions to cations, so they compare only between sites with like neighbours, and to about 0.03 electron. In our tests an imbalance of under 0.2 electron followed the gradient poorly.", "At Y, Sc1 and Sc2, a coarser mesh of k-points may change the gradient by up to a quarter, or by 0.04 × 10²¹ V/m² where it is small.", "Where the asymmetry is near 1, Vzz's sign and axis say little."]}, "run_times": {"this_property": ["r²SCAN single point with electric field gradients, 2 runs (18 atoms): 26 s (240 k-points) and 46 s (504 k-points) on 16 vCPUs (AMD EPYC).", "r²SCAN single point (18 atoms, 240 k-points): 42 s on 16 vCPUs (AMD EPYC).", "Together these used 30 vCPU-minutes."]}}